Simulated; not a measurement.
{"formula": "MnInCl6", "space_group": "C2", "property": "refractive index and optical absorption", "method": {"name": "r²SCAN+U+rVV10 by independent particles, moved to HSE06's gap, without excitons, local fields, phonons or spin–orbit coupling", "program": "dft", "known_error": "We have no test on magnets, and in our tests on 54 other crystals with direct gaps over 1.2 eV, it missed the refractive index measured below the gap by 3% on average."}, "notes": ["Spin–orbit coupling, which is left out, may change the gap and this spectrum.", "HSE06 can hold up moments and open a false gap in a compound that is really a metal, as many with one d electron or a mixed valence are.", "The onsets share the error of HSE06's gap. In our tests on 44 magnetic insulators of 3d metals, HSE06 missed the measured gap, mostly an edge of absorption, by 0.7 eV on average, and was usually too wide.", "Coordinates of k are in the reciprocal axes of the conventional cell.", "The remaining notes are on the crystal's structure and ground state.", "In our tests on five chlorides and bromides, the gap in r²SCAN with a U was up to 1.5 eV too narrow.", "r²SCAN+U+rVV10 can choose the wrong magnetic order, or give one to a crystal that really has none."], "caution": "Some of these results are doubtful; see the notes after them.", "values": {"refractive_index_at_long_wavelengths": 1.99, "electronic_permittivity": 3.96, "refractive_index_at_589_nm": 2.07, "refractive_index_at_589_nm_by_polarisation": {"at 45° from c": 1.95, "along b": 1.99, "at 28° from a": 2.26}, "birefringence_at_long_wavelengths": 0.153, "birefringence_at_589_nm": 0.315, "abbe_number": null, "onset_of_direct_absorption_at_1_per_μm_eV": 1.63, "onset_above_band_gap_eV": 0.15, "onset_of_direct_absorption_at_10_per_μm_eV": 2.56, "direct_absorption_at_589_nm_per_μm": 0, "efficiency_of_an_ideal_solar_cell_0.5_μm_thick_by_direct_absorption_percent": 18.2}, "structure": {"cell": {"a": 6.132, "b": 11.066, "c": 6.087, "beta": 106.92}, "sites": [["Mn", "2a", 0, 0, 0], ["In", "2a", 0, 0.6759, 0], ["Cl", "4c", 0.2267, 0.8387, 0.2452], ["Cl", "4c", 0.2367, 0.0053, 0.7712], ["Cl", "4c", 0.2441, 0.152, 0.2476]], "relaxed_in": "r²SCAN+U+rVV10 (U = 1.7 eV on Mn)", "starting_structure": "a calculated one from the Open Quantum Materials Database"}, "ground_state": {"method": "r²SCAN+U+rVV10", "program": "dft", "energy_above_hull_meV_per_atom": 17, "magnetic_order": "ferromagnetic", "kind_of_order_is_decided_in_this_method": false}, "notes_on_the_results": {"notes": ["Every transition is moved up by 1.05 eV, which makes the least direct gap 1.60 eV, as in HSE06. The band gap in HSE06 is 1.48 eV, and without phonons nothing is absorbed between the two.", "The transition across r²SCAN+U+rVV10's least direct gap, at a point near k = (0.35, 0, −0.4), is weak: its Kane energy 2|p|²/m is 0.02 eV, as a mean over polarisations. The first transition at that point whose mean Kane energy is 1 eV or more lies 2.91 eV higher.", "Some polarisation reaches 1 per μm at 1.61 eV, and at 1.69 eV all of them do, a spread of 0.09 eV. The first polarisation lies along b and the last at 32° from a, 90° apart.", "Up to 9 eV, the mean ε₂, smoothed by 0.1 eV, has peaks of 0.64 at 1.8 eV, 2.2 at 2.7 eV, 2.2 at 6.2 eV and 2.8 at 7.6 eV.", "The mean index rises by 0.4519 from 656 to 486 nm, for an Abbe number of 2.4, which doesn't count, since the crystal absorbs at or near those wavelengths.", "Sunlight (AM1.5G) offers 29.7 mA/cm² above the band gap of 1.48 eV, of which a film 500 nm thick on a mirror, with no reflection at its front, absorbs 17.0 by direct transitions. With only the radiative loss of a perfect absorber with that gap, a film's efficiency would be 18.2%. That is as uncertain as the absorption near the edge.", "The shift exceeds the gap that it corrects, so the strength of the absorption near the edge is uncertain. Where that absorption is strong, the index is uncertain too, even at long wavelengths. In a magnet one shift for all transitions is crude, and those within an ion's own shell, which colour many such crystals, are missing. Local fields would lower the index and the absorption most for light polarised perpendicular to its layers. In our tests on four layered semiconductors, that index less the one within the layers was 0.2 to 0.6 too high, so a large birefringence may be half the real one, and a small one many times too small or of the wrong sign.", "The remaining notes are on the crystal's structure and ground state.", "The magnetic order is undecided, since the lowest states are too close to rank with confidence.", "The gap depends on the order: in r²SCAN+U+rVV10 and on the same k-points, another state, with opposed spins and no net moment, has a gap that is 0.13 eV wider."]}, "run_times": {"this_property": ["HSE06 single point with band energies (8 atoms, 36 k-points, bands at 9 k-points, spin-polarised): 32 s on 16 vCPUs (Intel Xeon).", "r²SCAN+U+rVV10 single point with independent-particle optics (8 atoms, 192 k-points, 79 bands, k·p interpolation between the k-points, spin-polarised): 84 s on 16 vCPUs (Intel Xeon).", "r²SCAN+U+rVV10 single point with independent-particle optics (8 atoms, 192 k-points, 1 k-point for the optics, 18 empty bands, spin-polarised): 47 s on 16 vCPUs (Intel Xeon).", "Together these used 43 vCPU-minutes."]}}